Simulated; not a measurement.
{"material": "anatase TiO₂ with 1 Sr for Ti and 2 interstitial H in 16 formula units, in the lowest arrangement found, stress-free", "wanted": "its permittivity, soft modes and gap, as a capacitor's dielectric", "series": ["anatase TiO₂ with 1 Sr for Ti in 16 formula units, made neutral, in the lowest arrangement found, stress-free: what makes it neutral changes", "anatase TiO₂ with 1 M for Ti and 2 interstitial H in 16 formula units, in the lowest arrangement found, stress-free: M changes", "anatase TiO₂ with n times 1 Sr for Ti and 2 interstitial H, in the lowest arrangement found, stress-free: the share changes"], "method": "Plane-wave PAW DFT in VASP 6.6.1 (a patched build, r10), at 0 K and without spin, in a neutral periodic cell, Ti₁₅SrH₂O₃₂. It has a cutoff of 600 eV, mostly the GW potentials, a correction for Pulay stress, and 4 k-points, moved a quarter of a step off Γ. The learned potential PET-MAD relaxed all 300 distinct arrangements of the added and missing atoms. It then searched for distortions from 222 shaken starts, and PBEsol relaxed its lowest 3 minima and went on from the lowest. The arrangements had two searches, of which the second and longer favoured symmetric ones, and replaced the first only if PBEsol put it 3 meV per formula unit lower. Each functional relaxed the atoms and the lattice itself, and went on downhill wherever a vibration at Γ was unstable, alone or with a strain, whose stiffness was taken from the learned potential. So only distortions with this cell's period were tried. Force constants are by central differences: along all 147 directions in PBEsol, and along the soft and polar ones (26 in r²SCAN+rVV10 and 25 in the LDA) in the others, with PBEsol's between the rest. Optical permittivities and Born charges are by perturbation theory, which VASP doesn't have for meta-GGAs. So each permittivity that is labelled r²SCAN+rVV10 has that functional's structure and forces, but PBEsol's optical part and Born charges on that structure. For fields of 1 MV/cm, the atoms are relaxed at fixed strain under the field's forces on their zero-field Born charges, with the symmetry that the field leaves. Gaps are on a finer mesh through Γ. A hybrid's is for the r²SCAN+rVV10 structure, as PBEsol's gap there plus the hybrid's change from it on a coarse mesh. The dielectric-dependent hybrid is PBE0 with its share of exact exchange set to 1 over PBEsol's mean optical permittivity there.", "definitions": "Permittivities are relative and at fixed strain, for one domain with classical ions at 0 K, and have no part from moving walls, hopping defects or carriers. a, b and c are the conventional axes of the ideal anatase structure, as this cell deforms them. Where it shears them, values along a, b and c are along the three perpendicular directions that lie nearest to them. A mean is a third of the trace. A numerical range is for every force constant being 0.1 eV/Å² stiffer or softer, and a permittivity is given as over a value where a direction that carries a dipole is too flat to resolve. The permittivity between two fields is the change in electric displacement over the change in field, each applied to the relaxed cell. An axis's soft mode is the lowest transverse vibration that gives at least a tenth of the ions' permittivity along it, or else the one that gives most. Where several give about a tenth, a slight change in the forces can change which that is. A negative frequency is an imaginary one. A polar distortion is one that allows a polarisation which the ions on their ideal sites wouldn't, and may be only a dopant's off-centring. Shifts are from the nearest ideal sites, less the anions' mean shift. Their polarisation has no part from the electrons, and includes that of the atoms that move around a dopant or vacancy, which isn't ferroelectricity. Space groups hold within 0.012 Å, and coordinations are Hoppe's effective ones. A cell's framework is the bonds of the cations on Ti's sites, up to 1.3 times each one's mean length. The cell counts as its phase while it keeps most of the ideal framework's bonds, gains few others, and keeps roughly its shape, so it may be tilted, distorted, or rebuilt around a dopant.", "known_errors": ["Against measurements, where the first method is judged by marks that were set beforehand. In these checks alone, a cell with any polar distortion counts as having a 1/ε of 0, since none of the measured crystals is ferroelectric.", "1/ε of rutile, anatase, SnO₂ and GeO₂ at room temperature, in r²SCAN+rVV10, PBEsol and the LDA: 7 values are off by a mean 27%, 31% and 21%, or with signs −23%, −31% and −19% (mark 20%). That misses.", "1/ε of rutile, titanates and BaZrO₃ under 50 K, in r²SCAN+rVV10, PBEsol and the LDA: 6 values are off by a mean 32%, 49% and 31%, or with signs −27%, −49% and −2.7% (mark 20%). That misses.", "1/ε between undoped oxides or their axes, in r²SCAN+rVV10, PBEsol and the LDA: 20 changes are off by 23%, 24% and 26% of their mean size (mark 50%); the sign is right in 20, 20 and 20 of 20 (mark 80%). That passes. Scored again afterwards, with each polar cell's own permittivity: 20 changes are off by 24%, 26% and 26% of their mean size; the sign is right in 20, 19 and 20 of 20.", "1/ε with doping or alloying, in rutile, perovskites and MgO, where Al in rutile has only a sign, in r²SCAN+rVV10, PBEsol and the LDA: 7 changes are off by 132%, 122% and 136% of their mean size (mark 50%); the sign is right in 8, 5 and 7 of 10 (mark 80%). That misses. Scored again afterwards, with each polar cell's own permittivity: 7 changes are off by 62%, 72% and 63% of their mean size; the sign is right in 8, 6 and 7 of 10.", "SrTiO₃'s permittivity between ±1 MV/cm at room temperature, from a fit that is probably extrapolated, and which of two directions in rutile a field lowers more, in r²SCAN+rVV10, PBEsol and the LDA: 1 value is off by 39%, 54% and 17%, or with signs 39%, 54% and 17% (mark 30%); the sign is right in 1, 1 and 1 of 1 (mark 100%). That misses.", "Undoped oxides' soft modes at room temperature, in r²SCAN+rVV10, PBEsol and the LDA: 11 values are off by a mean 17%, 27% and 15%, or with signs −14%, −27% and −9% (mark 15%). That misses.", "Undoped oxides' lattice constants at room temperature, in r²SCAN+rVV10, PBEsol and the LDA: 12 values are off by a mean 0.2%, 0.3% and 1.2%, or with signs −0.2%, −0.3% and −1.2% (mark 0.5%). That passes.", "Undoped oxides' optical permittivity, which for the first method is PBEsol's on its structure, in r²SCAN+rVV10, PBEsol and the LDA: 7 values are off by a mean 15%, 16% and 15%, or with signs 15%, 16% and 15% (mark 10%). That misses.", "Undoped oxides' gaps, mostly optical ones, in HSE06, the dielectric-dependent hybrid, r²SCAN+rVV10, PBEsol and the LDA: 18 values are off by a mean 8%, 6%, 29%, 42% and 40%, or with signs −2.6%, 3.0%, −29%, −42% and −40% (mark 10%); 11 changes are off by 38%, 20%, 38%, 48% and 43% of their mean size (mark 50%); the sign is right in 10, 11, 10, 9 and 10 of 11 (mark 80%). That passes.", "A ferroelectric cell's permittivity is that of one frozen domain. So a dopant or strain that makes it more polar can lower it here, and yet raise it at room temperature, by bringing the Curie point nearer. No such permittivity has a check against measurements.", "A finer k-mesh moved a soft mode's force constant by up to 0.1 eV/Å² in rutile, anatase and SrTiO₃, which is about 3% of a permittivity of 100, and 30% of one of 1,000. Equivalent axes can differ by as much. Four cases were repeated whole on finer meshes, which moved their gaps by under 1%.", "In the first 63 repeats in Quantum ESPRESSO, with other potentials, PBEsol's 1/ε differed by a median 3%. Soft crystals differed more: KTaO₃'s permittivity was about 330 here and 2,500 there, and BaO's 109 and 75.", "A doped cell is one arrangement, and not an average over them. So the arrangement, and the cell's shape, can decide the sign of a change, and of a trend with the share.", "The learned potential slightly favours polar forms. Of the first 135 cells that were searched again from another seed, two ended lower, by 1 and 4 meV per formula unit. "], "static_permittivity_along_a_b_c": {"r²SCAN+rVV10": [43.4, 43.4, 26.8], "PBEsol": [45.9, 45.9, 28.7], "LDA": [39.4, 39.4, 25.5]}, "mean_static_permittivity": {"r²SCAN+rVV10": 37.9, "PBEsol": 40.2, "LDA": 34.7}, "principal_static_permittivities": {"r²SCAN+rVV10": [26.5, 42.3, 44.8], "PBEsol": [28.2, 44.8, 47.5], "LDA": [25.2, 38.3, 40.7]}, "optical_permittivity_along_a_b_c": {"PBEsol on the r²SCAN+rVV10 structure": [6.29, 6.29, 5.81], "PBEsol": [6.28, 6.28, 5.81], "LDA": [6.34, 6.34, 5.83]}, "along b (the most polarisable axis in PBEsol)": {"static_permittivity's_numerical_range": {"r²SCAN+rVV10": [42.8, 44.1], "PBEsol": [45.2, 46.8], "LDA": [38.8, 40.2]}, "permittivity_between_fields_of_±1_MV_per_cm": {"r²SCAN+rVV10": 43.3, "PBEsol": 45.7, "LDA": 39.2}, "polarisation_gained_in_each_field_uC_per_cm2": {"r²SCAN+rVV10": [3.76, 3.73], "PBEsol": [3.97, 3.96], "LDA": [3.4, 3.37]}, "energy_stored_in_each_field_J_per_cm3": {"r²SCAN+rVV10": [1.88, 1.86], "PBEsol": [1.98, 1.97], "LDA": [1.7, 1.67]}}, "soft_mode_along_a_b_c_per_cm": {"r²SCAN+rVV10": [256, 256, 325], "PBEsol": [250, 250, 281], "LDA": [260, 260, 331]}, "its_share_of_the_ions'_permittivity": {"r²SCAN+rVV10": [0.15, 0.15, 0.16], "PBEsol": [0.24, 0.24, 0.16], "LDA": [0.22, 0.22, 0.1]}, "the_cell's_lowest_and_highest_optical_vibration_per_cm": {"PBEsol": [56, 3452]}, "gap_eV": {"r²SCAN+rVV10": 2.47, "PBEsol": 2.08, "LDA": 2.11, "HSE06": 3.66, "dielectric-dependent hybrid": 3.58}, "dielectric-dependent_hybrid's_share_of_exact_exchange": 0.163, "space_group": {"r²SCAN+rVV10": "C2, whose arrangement is itself polar", "PBEsol": "C2, whose arrangement is itself polar", "LDA": "C2, whose arrangement is itself polar"}, "a_b_c_A": {"r²SCAN+rVV10": [3.767, 3.767, 10.063], "PBEsol": [3.763, 3.763, 10.082], "LDA": [3.726, 3.726, 10.007]}, "angles_deg": {"r²SCAN+rVV10": [89.8, 89.8, 90.1], "PBEsol": [89.7, 89.7, 90.1], "LDA": [89.7, 89.7, 90.1]}, "volume_per_formula_unit_A3": {"r²SCAN+rVV10": 35.71, "PBEsol": 35.68, "LDA": 34.73}, "mean_polar_shift_of_Ti_along_a_b_c_A": {"r²SCAN+rVV10": [0.019, -0.019, 0.0], "PBEsol": [0.019, -0.019, 0.0], "LDA": [0.018, -0.018, 0.0]}, "polarisation_of_the_ions'_shifts_by_formal_charges_uC_per_cm2": {"r²SCAN+rVV10": 2.7, "PBEsol": 2.7, "LDA": 2.1}, "what_explains_them_in_r²SCAN+rVV10": {"by_element": {"Ti": {"mean_bond_A": 1.94, "shortest_bond_A": 1.795, "coordination": 5.7, "largest_shift_A": 0.22, "mean_PBEsol_born_charge_along_a_b_c_e": [6.23, 6.23, 5.52]}, "Sr": {"mean_bond_A": 2.388, "shortest_bond_A": 2.375, "coordination": 6.0, "largest_shift_A": 0.01, "mean_PBEsol_born_charge_along_a_b_c_e": [2.57, 2.57, 2.77]}, "O": {"largest_shift_A": 0.87, "mean_PBEsol_born_charge_along_a_b_c_e": [-3.03, -3.03, -2.7]}, "H": {"mean_bond_A": 0.97, "shortest_bond_A": 0.97, "coordination": 1.0, "largest_shift_A": 0.7, "mean_PBEsol_born_charge_along_a_b_c_e": [0.54, 0.54, 0.37]}}, "framework's_bonds": {"ideal": 96, "lost": 2, "new": 0}, "valence_edge": {"over_the_mean_potential_at_the_oxygen_cores_eV": 122.56, "elements'_shares": {"O": 0.97}}, "conduction_edge": {"over_the_mean_potential_at_the_oxygen_cores_eV": 125.02, "elements'_shares": {"Ti": 0.96}}}, "changes": {"from": "anatase TiO₂, stress-free", "1000 over the mean static permittivity": {"r²SCAN+rVV10": 5.4, "PBEsol": 5.6, "LDA": 6.4, "methods_agree_on_the_sign": "yes"}, "the permittivity between fields of ±1 MV/cm along the most polarisable axis": {"r²SCAN+rVV10": -14.0, "PBEsol": -16.9, "LDA": -13.9, "methods_agree_on_the_sign": "yes"}, "the gap, in eV": {"r²SCAN+rVV10": -0.08, "PBEsol": -0.06, "LDA": 0.0, "HSE06": -0.03, "dielectric-dependent hybrid": 0.08, "methods_agree_on_the_sign": "no"}}, "r²SCAN+rVV10_structure": {"cell_A": [[7.535, -0.004, 0.014], [-0.004, 7.535, 0.013], [0.017, 0.018, 10.063]], "fractional_positions": {"Ti": "0.0065 0.9973 0.0042; 0.2527 0.2435 0.4958; 0.0047 0.2453 0.2500; 0.2586 0.9914 0.7500; 0.9931 0.4941 0.0203; 0.2546 0.7476 0.4927; 0.0003 0.7523 0.2483; 0.2460 0.4923 0.7363; 0.5024 0.9954 0.0073; 0.7559 0.2569 0.4797; 0.4977 0.2497 0.2517; 0.7577 0.0040 0.7637; 0.5052 0.4918 0.0169; 0.7582 0.7448 0.4831; 0.5023 0.7477 0.2500", "Sr": "0.7496 0.5004 0.7500", "O": "0.0046 0.9998 0.2031; 0.2507 0.2389 0.6948; 0.0010 0.2209 0.4483; 0.2553 0.9689 0.9588; 0.2811 0.9947 0.5412; 0.0291 0.2490 0.0517; 0.2502 0.2454 0.2969; 0.0111 0.9993 0.8052; 0.9988 0.4983 0.2166; 0.2514 0.7484 0.6959; 0.0020 0.7746 0.4479; 0.2506 0.5658 0.0290; 0.2272 0.4957 0.5421; 0.9766 0.7551 0.0511; 0.2507 0.7516 0.2933; 0.0446 0.4885 0.8321; 0.4984 0.9993 0.2067; 0.7615 0.2054 0.6679; 0.4949 0.2734 0.4489; 0.7543 0.0228 0.9579; 0.6842 0.9994 0.4710; 0.4754 0.2480 0.0521; 0.7517 0.2512 0.2834; 0.5016 0.9986 0.8041; 0.5030 0.4979 0.2128; 0.7624 0.7974 0.6706; 0.4957 0.7224 0.4483; 0.7502 0.4851 0.9897; 0.7649 0.4998 0.5103; 0.5276 0.7543 0.0517; 0.7521 0.7470 0.2872; 0.4526 0.4876 0.8294", "H": "0.2512 0.6921 0.0099; 0.5579 0.9988 0.4901"}}, "run_times": ["a search with the learned potential PET-MAD (50 atoms): 694 s on 16 vCPUs (AMD EPYC).", "a search with the learned potential PET-MAD (50 atoms): 613 s on 32 vCPUs (AMD EPYC).", "PBEsol relaxation in VASP, 4 runs (50 atoms): 318 to 485 s each on 32 vCPUs (AMD EPYC, Intel Xeon).", "PBEsol forces on displaced atoms in VASP, 7 runs (50 atoms): 1,201 to 2,525 s each on 32 vCPUs (AMD EPYC, Intel Xeon).", "r²SCAN+rVV10 relaxation in VASP, 2 runs (50 atoms): 959 to 1,211 s each on 32 vCPUs (AMD EPYC).", "PBEsol permittivity and Born charges by perturbation theory in VASP, 2 runs (50 atoms): 1,464 to 2,585 s each on 32 vCPUs (AMD EPYC, Intel Xeon).", "r²SCAN+rVV10 forces on displaced atoms in VASP, 7 runs (50 atoms): 803 to 1,730 s each on 32 vCPUs (AMD EPYC, Intel Xeon).", "r²SCAN+rVV10 relaxation under constant forces in VASP, 2 runs (50 atoms): 1,320 to 1,479 s each on 32 vCPUs (AMD EPYC).", "r²SCAN+rVV10 levels on a fine mesh in VASP (50 atoms): 1,085 s on 32 vCPUs (Intel Xeon).", "PBEsol relaxation under constant forces in VASP, 2 runs (50 atoms): 247 to 464 s each on 32 vCPUs (AMD EPYC).", "PBEsol levels on a fine mesh in VASP, 2 runs (50 atoms): 745 to 988 s each on 32 vCPUs (AMD EPYC).", "LDA relaxation in VASP (50 atoms): 346 s on 32 vCPUs (AMD EPYC).", "LDA forces on displaced atoms in VASP, 4 runs (50 atoms): 168 to 1,420 s each on 32 vCPUs (AMD EPYC, Intel Xeon).", "LDA permittivity and Born charges by perturbation theory in VASP (50 atoms): 1,736 s on 32 vCPUs (AMD EPYC).", "LDA relaxation under constant forces in VASP, 2 runs (50 atoms): 290 to 312 s each on 32 vCPUs (AMD EPYC).", "LDA levels on a fine mesh in VASP (50 atoms): 1,100 s on 32 vCPUs (AMD EPYC).", "HSE06 single point in VASP (50 atoms): 1,569 s on 32 vCPUs (Intel Xeon).", "dielectric-dependent hybrid single point in VASP (50 atoms): 2,463 s on 32 vCPUs (AMD EPYC)."]}